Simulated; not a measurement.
{"formula": "Mn2Ni3Ir3", "space_group": "Pmmm", "property": "Mössbauer parameters", "of": {"nucleus": "193Ir"}, "method": {"name": "r²SCAN", "program": "dft", "known_error": "These runs use the DFT code's usual PAW data, as the ground state did."}, "notes": ["The hyperfine field rests on the calculated magnetic order, leaves out its orbital and dipolar parts, which can be as large, and isn't given as a value. It has hardly been tested at this nucleus, and may be several times off.", "Spin–orbit coupling is left out, which can move the gradients at and beside Ir. In our tests it moved some heavy elements' by next to nothing, and Bi's in Bi₂Se₃ by over half.", "The gradients are those of the magnetic state, whose order, uneven filling of the orbitals or slight distortion can give a site a gradient or an asymmetry that the structure's symmetry forbids.", "The remaining notes are on the crystal's structure and ground state.", "r²SCAN can give a metal moments that are too large, or that the real one lacks, and can choose the wrong order."], "caution": "The crystal's structure or ground state is in some doubt; see the notes after the results.", "values": {"sites": {"Ir1": {"isomer_shift_mm_per_s": 0.84, "quadrupole_splitting_mm_per_s": 1.09, "Vzz_1e21_V_per_m2": 6.68, "asymmetry": 0.58, "Vzz_axis": "along c", "contact_hyperfine_field_T": null}, "Ir2": {"isomer_shift_mm_per_s": 0.79, "quadrupole_splitting_mm_per_s": -0.4, "Vzz_1e21_V_per_m2": -2.47, "asymmetry": 0.56, "Vzz_axis": "along a", "contact_hyperfine_field_T": null}, "Ir3": {"isomer_shift_mm_per_s": 0.85, "quadrupole_splitting_mm_per_s": 1.43, "Vzz_1e21_V_per_m2": 9.26, "asymmetry": 0.06, "Vzz_axis": "along c", "contact_hyperfine_field_T": null}}, "mean_isomer_shift_mm_per_s": 0.83}, "structure": {"cell": {"a": 3.734, "b": 3.74, "c": 7.195}, "sites": [["Mn", "2q", 0, 0, 0.2459], ["Ni", "1b", 0.5, 0, 0], ["Ni", "2t", 0.5, 0.5, 0.2455], ["Ir", "1d", 0.5, 0, 0.5], ["Ir", "1e", 0, 0.5, 0], ["Ir", "1g", 0, 0.5, 0.5]], "relaxed_in": "r²SCAN", "starting_structure": "a calculated one from the Alexandria database"}, "ground_state": {"method": "r²SCAN", "program": "dft", "energy_above_hull_meV_per_atom": 65, "magnetic_order": "ferromagnetic", "kind_of_order_is_decided_in_this_method": false}, "notes_on_the_results": {"notes": ["The parameters are for atoms at rest. Velocities are for the γ ray of 73 keV. The splitting has the sign of eQVzz, for the ground level's tabulated quadrupole moment Q of +751 mb (Stone, IAEA, INDC(NDS)-0833, 2021). A site's number counts its element's sites in the structure's order.", "At Ir1 the calculation gives a contact hyperfine field of −120.7 T, counted as positive along the crystal's net spin moment.", "At Ir2 the calculation gives a contact hyperfine field of −121.4 T, counted as positive along the crystal's net spin moment.", "At Ir3 the calculation gives a contact hyperfine field of −87.1 T, counted as positive along the crystal's net spin moment.", "By Löwdin's projections in the DFT code, Ir1's d orbitals hold 7.98 electrons, and dxy + dx²−y² − (dxz + dyz)/2 − dz² is −0.10, with z along the axis of Vzz; Ir2's d orbitals hold 8.13 electrons, and dxy + dx²−y² − (dxz + dyz)/2 − dz² is +0.02, with z along the axis of Vzz; Ir3's d orbitals hold 8.01 electrons, and dxy + dx²−y² − (dxz + dyz)/2 − dz² is −0.10, with z along the axis of Vzz. These counts move charge from anions to cations, so they compare only between sites with like neighbours, and to about 0.03 electron. A positive imbalance makes Vzz more positive, but uneven p orbitals, which aren't counted, often outweigh it.", "The isomer shift is against Ir metal, from the density at the nucleus by a straight line that is fitted to the measured shifts of 7 sites. So few sites make the known error itself unsure, and five of them are complex ions, which we calculated in salts of our own choice.", "The remaining notes are on the crystal's structure and ground state.", "The magnetic order is undecided, since the lowest states are too close to rank with confidence."]}, "run_times": {"this_property": ["r²SCAN single point with electric field gradients (8 atoms, 3,840 k-points, spin-polarised): 2.5 min on 16 vCPUs (Intel Xeon).", "r²SCAN single point with electric field gradients on a coarser k-mesh as a check (8 atoms, 1,728 k-points, spin-polarised): 2.0 min on 16 vCPUs (Intel Xeon).", "r²SCAN single point (8 atoms, 896 k-points, spin-polarised): 51 s on 16 vCPUs (AMD EPYC).", "Together these used 87 vCPU-minutes."]}}